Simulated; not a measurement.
{"material": "amorphous Ge₅₀As₁₄Te₂₆Se₁₀", "nominal_atomic_percent": {"As": 14.0, "Ge": 50.0, "Se": 10.0, "Te": 26.0}, "how_its_cells_were_made": "A learned potential (a NEP) cooled 6 melts of about 100 atoms (starting temperature 1200 K) at 0.7 K/ps, under 0.3 GPa, and another, PET-MAD, annealed them. VASP, in r²SCAN+rVV10 without spin, then relaxed each glass's atoms and volume at 0 K. The melts were cooled under a load, which was chosen to bring six trial glasses near their measured densities. So fast a quench leaves more disorder than a real glass has, and the composition may really crystallise or unmix.", "cell": "Number 6 of 6. One cell's values scatter about the glass's.", "atoms_in_the_cell": {"As": 14, "Ge": 50, "Se": 10, "Te": 26}, "structure": {"method": "A learned potential's quench, last relaxed in r²SCAN+rVV10 by our DFT code.", "cubic_cell_side_angstrom": 14.087, "positions_angstrom": {"As": [[1.75, 9.43, 12.66], [1.61, 13.31, 10.29], [4.69, 1.25, 12.14], [13.01, 0.81, 12.77], [11.19, 7.44, 2.34], [8.11, 2.92, 11.03], [11.64, 10.38, 4.57], [10.98, 9.94, 8.78], [13.68, 11.93, 10.62], [4.29, 3.03, 10.44], [11.27, 12.76, 5.15], [8.95, 8.46, 2.15], [8.54, 4.3, 2.14], [5.56, 13.77, 10.52]], "Ge": [[10.49, 2.02, 11.44], [8.47, 5.5, 11.3], [12.26, 8.25, 0.25], [2.45, 11.98, 2.88], [0.91, 9.91, 10.4], [12.66, 4.95, 11.91], [3.71, 2.42, 8.04], [0.6, 13.59, 2.38], [1.66, 9.7, 2.2], [9.63, 10.59, 3.19], [2.22, 6.57, 4.16], [6.62, 4.28, 0.52], [10.81, 0.07, 9.64], [8.97, 1.86, 2.3], [1.94, 3.08, 10.84], [8.91, 6.88, 9.09], [10.49, 5.74, 12.82], [12.25, 13.4, 2.9], [0.29, 1.24, 10.73], [2.56, 5.37, 1.93], [3.2, 11.59, 12.63], [7.7, 0.6, 4.05], [7.17, 1.18, 9.38], [8.02, 12.13, 0.53], [10.66, 9.14, 6.45], [5.69, 8.14, 7.87], [9.09, 1.58, 5.87], [7.81, 12.34, 3.14], [2.79, 9.78, 8.83], [4.7, 4.01, 2.2], [5.94, 4.07, 4.59], [4.19, 12.92, 4.51], [9.0, 0.27, 8.0], [12.1, 12.15, 8.75], [4.22, 7.51, 5.5], [0.74, 3.78, 2.95], [2.2, 6.77, 12.71], [3.29, 12.15, 6.71], [13.36, 3.15, 13.47], [12.58, 3.6, 1.7], [5.61, 10.28, 1.12], [11.4, 1.64, 2.66], [8.58, 7.3, 4.35], [0.5, 6.19, 10.89], [6.78, 2.3, 13.05], [10.19, 5.31, 4.72], [8.75, 10.84, 9.1], [10.69, 5.25, 1.2], [5.24, 1.25, 4.33], [6.69, 12.39, 12.32]], "Se": [[10.72, 8.15, 12.53], [8.3, 8.92, 6.11], [4.68, 11.23, 8.42], [7.48, 8.89, 9.77], [3.97, 12.19, 0.96], [5.92, 1.67, 7.41], [13.12, 12.92, 6.71], [3.71, 7.68, 9.29], [1.29, 4.66, 9.21], [7.95, 12.28, 7.35]], "Te": [[11.58, 2.1, 5.23], [5.84, 10.88, 4.14], [4.58, 1.46, 1.73], [1.91, 3.6, 13.37], [13.8, 10.41, 0.07], [9.22, 12.1, 11.33], [6.1, 6.73, 3.65], [11.43, 3.87, 9.64], [1.16, 13.96, 13.93], [6.48, 6.24, 12.88], [10.98, 11.81, 1.19], [6.54, 5.7, 8.59], [11.82, 6.8, 6.32], [3.75, 8.32, 1.48], [5.4, 10.04, 12.27], [8.7, 0.66, 14.04], [1.99, 0.11, 7.82], [0.66, 4.75, 5.38], [1.62, 10.15, 6.52], [8.43, 4.07, 6.45], [0.04, 6.42, 0.26], [4.16, 4.93, 6.37], [12.91, 1.73, 8.54], [1.15, 1.41, 4.06], [0.23, 8.23, 3.75], [13.65, 8.01, 9.29]]}}, "density": {"method": "The volume that VASP's r²SCAN+rVV10 gave after the learned potential's quench.", "known_error": "It was about 4% under the measured density in 32 chalcogenide glasses and films.", "g_per_cm3": 5.22}, "thermal_conductivity": {"method": "Calculated by the harmonic theory of Allen and Feldman, in r²SCAN+rVV10 without spin, by our plane-wave PAW DFT code. That relaxed the cell's atoms again at its volume, to 0.003 eV/Å, and found its force constants by perturbation theory, at 300 eV and Γ. They were interpolated to 4×4×4 wavevectors. The long-ranged forces of the Born charges are left out in this cell, where the filled and empty levels at that k-point, which may be a defect's, lie within 0.5 eV, and the levels there are smeared by 0.05 eV. A mode's diffusivity sums its couplings to the others by the heat flux, and we gave that sum's delta function a Gaussian's standard deviation of 0.4 meV, which is four spacings of the lower half of the modes. The modes have Bose–Einstein statistics, and the structure is frozen at every temperature. Anharmonicity, the long free paths of sound waves, any electrons' heat and a film's interfaces are left out.", "known_error": "It usually reads low, and it failed its check on changes. For about 35 chalcogenide glasses and films at room temperature, it gave a median of about 0.75 of the measured value, and 0.6 to 1.15 for eight in ten. Most bulk selenides read about 0.7, as did Ge₂Sb₂Te₅, the best-measured film, while one laboratory's films and two Te-rich glasses mostly read high. It followed the changes among bulk Ge–Ga–Se glasses, but among like tellurides it did worse than assuming none. Other temperatures are unchecked, and many such glasses soften or crystallise below 600 K.", "at_300_k_w_per_m_k": 0.193, "along_x_y_and_z_at_300_k_w_per_m_k": [0.202, 0.203, 0.173], "by_temperature_w_per_m_k": {"100 K": 0.174, "150 K": 0.185, "200 K": 0.189, "250 K": 0.191, "300 K": 0.193, "400 K": 0.194, "500 K": 0.195, "600 K": 0.195}}, "run_times": ["r²SCAN+rVV10 relaxation, perturbation theory and Allen–Feldman sums in our DFT code (100 atoms): 1,004 s on 16 vCPUs (AMD EPYC)."]}